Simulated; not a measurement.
{"formula": "Ba3Sb2S7", "space_group": "C2/c", "property": "point defect", "of": {"defect": "N on S's site", "site": ["S", "8f", 0.0542, 0.2539, 0.1804]}, "method": {"name": "r²SCAN+rVV10 supercell at one k-point, searched from several starting structures in PBEsol, corrected for its size, and set against HSE06's band edges", "program": "VASP 6.6.1, with our DFT code for the band edges and the permittivity, and pydefect 0.10.1 for the correction", "known_error": "Twenty-four acceptors' levels were 0.26 eV from measured ones on average, and mostly too deep; formation energies were 0.5 eV off for Schottky and Frenkel pairs, nearly all in halides, and a like calculation of neutral oxygen vacancies was 0.8 eV off."}, "notes": ["N₂ is taken as no richer than at 1000 K and 1 bar, and all else is at 0 K.", "The remaining notes are on the crystal's structure and ground state.", "The gap in r²SCAN+rVV10 is typically 20 to 30% too narrow, by our tests."], "values": {"host_band_gap_eV": 2.78, "stable_charges": [1, 0, -1], "transition_levels": [{"charges": "+1/0", "above_valence_band_eV": 0.87, "below_conduction_band_eV": 1.91}, {"charges": "0/-1", "above_valence_band_eV": 1.86, "below_conduction_band_eV": 0.92}], "formation_energy_with_fermi_level_at_valence_band_top_eV": {"+1": 2.19, "0": 3.07, "-1": 4.93}, "formation_energy_with_fermi_level_in_mid_gap_eV": 3.07, "growth_for_these_energies": {"favours_the_defect": "most", "chemical_potentials_from_elements_at_0_K_eV": {"N": -1.03, "S": -0.38}, "in_equilibrium_with": ["N₂ gas at 1000 K and 1 bar", "solid Ba₈Sb₆S₁₇ from the Materials Project", "solid BaS from the Materials Project"]}, "unpaired_electrons": {"+1": 0, "0": 1, "-1": 0}, "capture_of_a_carrier": {"charge_before": -1, "captures": "hole", "zero_phonon_line_eV": 1.86, "relaxation_energy_eV": 0.66, "mean_phonon_energy_meV": null, "huang_rhys_factor": null, "classical_barrier_to_nonradiative_capture_eV": null, "emission_peak_if_radiative_eV": 1.2, "emission_width_at_300_K_eV": 0.46}}, "structure": {"cell": {"a": 18.337, "b": 12.249, "c": 13.159, "beta": 110.14}, "sites": [["Ba", "8f", 0.0982, 0.0038, 0.1727], ["Ba", "8f", 0.1061, 0.4988, 0.1766], ["Ba", "8f", 0.131, 0.2551, 0.4428], ["Sb", "8f", 0.0836, 0.2769, 0.9079], ["Sb", "8f", 0.2304, 0.0283, 0.9897], ["S", "8f", 0.0523, 0.251, 0.6278], ["S", "8f", 0.0542, 0.2539, 0.1804], ["S", "8f", 0.0791, 0.4796, 0.9122], ["S", "8f", 0.0856, 0.0083, 0.9153], ["S", "8f", 0.1418, 0.2517, 0.1137], ["S", "8f", 0.2458, 0.1013, 0.6349], ["S", "8f", 0.2476, 0.1033, 0.362]], "relaxed_in": "r²SCAN+rVV10", "starting_structure": "a calculated one from the Materials Project"}, "ground_state": {"method": "r²SCAN+rVV10", "program": "our DFT code", "energy_above_hull_meV_per_atom": 0, "magnetic_order": "none"}, "notes_on_the_results": {"notes": ["Charges from +1 to −1 were calculated, in a supercell of 48 atoms whose images lie 11.0 Å apart. There, at one mean-value k-point, away from Γ, VASP relaxed twelve defect structures with PBEsol, and then, with r²SCAN+rVV10, the best at each charge that the defect held. A relaxation stops, often at its first step in the second functional, once it is predicted to gain under 4 meV more in the first or 8 meV in the second, and that gain is counted. One that runs out of steps may have up to 50 meV left. The size correction (after Kumagai and Oba) uses a static permittivity of 10.5 to 12.3 by axis. Of three sites it is on the one that is lowest at a charge of −1, by 0.28 and 0.51 eV in PBEsol. Its other charges were started only there, and on another site its levels may differ. Of the seven sites that S has, only three were calculated.", "Aligned by the mean electrostatic potential, HSE06's valence-band top lies 0.33 eV below r²SCAN+rVV10's, and its conduction-band bottom 0.30 eV above r²SCAN+rVV10's, whose gap is 2.16 eV with the supercell's settings. These values leave out spin–orbit coupling, which hardly changes the ground state's gap. Unless it is said below, a deep level stays put while those edges move, so its depth changes by that edge's shift.", "At a charge of −1, it has 1 S at 1.66 Å, where S had 1 S at 2.08 Å. At a charge of 0, with one unpaired electron and 85% of the atoms' spin on one N and one S, it has 1 S at 1.54 Å, where S had 1 S at 2.08 Å (of which 1 S is now 3.41 Å away), and lies 2.4 Å off the site, and one S atom has moved 1.2 Å towards the defect's site. At a charge of +1, it has 1 S at 1.51 Å, where S had 1 S at 2.08 Å (of which 1 S is now 3.60 Å away), and lies 2.6 Å off the site, and one S atom has moved 1.4 Å towards the defect's site.", "At a charge of −1 the defect can capture a hole from the valence-band top, which frees 1.86 eV. The atoms then rearrange, by 13.0 amu^½ Å in mass-weighted distance, and give 0.66 eV to phonons, so the emission peaks at 1.20 eV. Of that relaxation, 0.17 eV is the correction for the cell's size, mostly for the ions' polarisation beyond it. The motion and its forces are only those within the cell. An atom moves by 1.5 Å or more, so that distance is too long if a like site lies nearer. By the forces that set off that motion, the phonons' mean energy is 30 meV, and so the Huang–Rhys factor is 22. That makes the band 0.33 eV wide at half its height in the cold, and 0.46 eV at 300 K. The two states' parabolas cross 0.55 eV up, which is the classical barrier to capture without light. Any error in HSE06's gap passes into these energies. One pair of parabolas doesn't describe so long a move, so the phonons' energy, the Huang–Rhys factor and the barrier can't be trusted. The hole is taken from its band's edge, though by this method it first traps itself in this crystal, by perhaps 0.24 eV, which would lower the zero-phonon line by as much. In our tests in GaN, this method's emission peaks were 0.15 to 0.9 eV too low.", "At a charge of 0 and +1 it has moved so far that it is really an interstitial beside a vacancy. Only the nearest neighbours are listed, so longer bonds may be left out. HSE06 often makes so wide a gap too narrow, by a few tenths of an eV or, in the widest, by over 2 eV, so levels may lie further from one edge or both than is given, and one just inside the true gap may be missed. The edges' error also passes into the formation energies of charged states, and of those with a shallow or localised carrier."]}, "run_times": {"this_property": ["Our DFT code, r²SCAN single point, 2 runs (48 atoms): 11 s (9 k-points) and 28 s (30 k-points) on 16 vCPUs (AMD EPYC).", "Our DFT code, r²SCAN single point with band energies, 3 runs (48 atoms, 9 k-points): from 45 s (bands at 37 k-points) to 59 s (bands at 34 k-points) on 16 vCPUs (AMD EPYC), summing to 2.5 min.", "Our DFT code, HSE06 single point with band energies (48 atoms, 4 k-points, bands at 3 k-points): 7.3 min on 32 vCPUs (AMD EPYC).", "Our DFT code, r²SCAN single point with band energies (48 atoms, 18 k-points, bands at 4 k-points): 16 s on 16 vCPUs (AMD EPYC).", "Our DFT code, r²SCAN DFPT Γ-point phonons, permittivity and Born charges with their ground state (48 atoms, 16 k-points, further k-points of its own for the field's response): 5.2 min on 16 vCPUs (AMD EPYC).", "pydefect, finite-size charge corrections, 12 runs: 2 to 3 s each on 4 vCPUs (AMD EPYC), summing to 27 s.", "Its runs, timed or not, include those on the perfect crystal, and any on an element, but not those behind its hull of competing phases."]}}